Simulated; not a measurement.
{"formula": "ZrSnSe2S2", "space_group": "Pmn2_1", "property": "band gap under pressure", "method": {"name": "r²SCAN+rVV10, from cells of slightly less and more volume with the shape and atoms relaxed, at 0 K", "program": "dft", "known_error": "In our tests of r²SCAN on nine mostly stiff crystals without moments, the gap's dE/d ln V was on average 1.0 eV from the measured one and its dE/dP 7 meV per GPa, though a soft crystal's error per GPa can be many times that."}, "notes": ["Its molecules, chains or layers are only weakly bound to one another, so the modulus, and any slope per GPa, is rough.", "The slopes leave out spin–orbit coupling, which can change them."], "caution": "The crystal's structure or ground state is in some doubt; see the notes after the results.", "values": {"gap_slope_with_pressure_meV_per_GPa": -130, "gap_slope_with_log_volume_eV": 3.28, "least_direct_gap_slope_with_log_volume_eV": 3.49, "hydrostatic_bulk_modulus_GPa": 25.2}, "structure": {"cell": {"a": 3.729, "b": 6.583, "c": 12.206}, "sites": [["Zr", "2a", 0, 0.0879, 0], ["Sn", "2a", 0, 0.4145, 0.4971], ["Se", "2a", 0, 0.4296, 0.1291], ["Se", "2a", 0, 0.7476, 0.8673], ["S", "2a", 0, 0.0742, 0.6146], ["S", "2a", 0, 0.7547, 0.3829]], "relaxed_in": "r²SCAN+rVV10", "starting_structure": "a calculated one from the Open Quantum Materials Database"}, "ground_state": {"method": "r²SCAN+rVV10", "program": "dft", "energy_above_hull_meV_per_atom": 91, "band_gap_eV": 0.18, "band_gap_with_spin_orbit_eV": 0.14, "magnetic_order": "none"}, "notes_on_the_results": {"notes": ["With 1% less and more volume (steps of 0.01 in ln V), and the shape and atoms relaxed, the pressure changes by +0.27 and −0.23 GPa, which is a bulk modulus of 25.2 GPa. Each 1% of volume changes a by 0.10%, b by 0.13% and c by 0.77%.", "The r²SCAN+rVV10 gap changes by −33 meV when squeezed and by +32 meV when stretched, so dE/d ln V is 3.28 eV and dE/dP is −130.1 meV per GPa.", "The least direct gap changes by −36 meV when squeezed and by +34 meV when stretched, so its dE/d ln V is 3.49 eV and its dE/dP is −138.8 meV per GPa.", "The remaining notes are on the crystal's structure and ground state.", "The crystal's relaxation moved far from the starting structure.", "In r²SCAN+rVV10, a gap as narrow as this crystal's is often half the real one, or less."]}, "run_times": {"this_property": ["r²SCAN+rVV10 relaxation in a fixed cell, 6 runs (12 atoms, 150 k-points): from 13 s (2 steps) to 44 s (6 steps) on 16 vCPUs (Intel Xeon), summing to 2.7 min.", "r²SCAN+rVV10 single point with band energies, 3 runs (12 atoms, 80 k-points, bands at 99 k-points): 19 to 38 s each on 16 vCPUs (Intel Xeon), summing to 83 s.", "Together these used 66 vCPU-minutes."]}}